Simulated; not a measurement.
{"formula": "MnNiPt6", "space_group": "P4/mmm", "property": "magnetic moments under pressure", "method": {"name": "r²SCAN, from cells of slightly less and more volume with the shape and atoms relaxed, at 0 K", "program": "dft", "known_error": "In our tests of r²SCAN on three strongly magnetic metals, the net moment's fall with pressure was within 12% of the measured one in two of them, but three times too small in YFe₂, and in 29 crystals whose d ln m/d ln V was 1 or more, another meta-GGA found no magnetic order in half, and typically differed by a factor of two in the rest."}, "notes": ["The values leave out spin–orbit coupling.", "The remaining notes are on the crystal's structure and ground state.", "r²SCAN can give a metal moments that are too large, or that the real one lacks, and can choose the wrong order."], "caution": "Some of these results are doubtful; see the notes after them.", "values": {"log_moment_slope_with_log_volume": 0.96, "hydrostatic_bulk_modulus_GPa": 228}, "structure": {"cell": {"a": 3.88, "c": 7.778}, "sites": [["Mn", "1a", 0, 0, 0], ["Ni", "1b", 0, 0, 0.5], ["Pt", "1c", 0.5, 0.5, 0], ["Pt", "1d", 0.5, 0.5, 0.5], ["Pt", "4i", 0, 0.5, 0.2537]], "relaxed_in": "r²SCAN", "starting_structure": "a calculated one from the Alexandria database"}, "ground_state": {"method": "r²SCAN", "program": "dft", "energy_above_hull_meV_per_atom": 15, "magnetic_order": "antiferromagnetic"}, "notes_on_the_results": {"notes": ["With 2% less and more volume (steps of 0.02 in ln V), and the shape and atoms relaxed, in the same magnetic order, the pressure changes by +4.86 and −4.28 GPa, which is a bulk modulus of 228 GPa. Each 1% of volume changes a by 0.34% and c by 0.33%.", "The integral of the spin density's size, which is 0.71 μB per atom, changes by −1.69% when squeezed and by +2.14% when stretched, so d ln m/d ln V is 0.96.", "Its elastic constants didn't settle whether the structure is mechanically stable, and these results are for it with its symmetry kept.", "The remaining notes are on the crystal's structure and ground state.", "In its magnetic order, a distortion strains the crystal by up to 0.5% and shifts atoms by up to 0.02 Å, which is averaged out in the structure that is given."]}, "run_times": {"this_property": ["r²SCAN relaxation in a fixed cell, 6 runs (16 atoms, 400 k-points, spin-polarised): from 51 s (1 step) to 1.7 min (3 steps) on 16 vCPUs (AMD EPYC), summing to 7.8 min."]}}